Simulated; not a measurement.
{"formula": "C12H12CuN2O6S", "space_group": "C2/c", "property": "relaxed structure and formation energy", "method": {"name": "r²SCAN+rVV10", "program": "dft", "known_error": "On molecular and organic crystals with hydrogen in our tests, none with a Hubbard U, it put 14 formation energies 0.1 eV per atom below their measured enthalpies, and made volumes 5% too small, on average. Its competing phases and elements may have used any of our builds. Put on one zero, their energies agreed within 0.13 meV per atom in nine of ten, but about one magnetic run in fifty ended in another state."}, "notes": ["The hull is built from a list of measured and predicted phases of these elements, in the same method. Most of those were relaxed by a learned potential and then loosely by DFT, which in a few left the potential's cell as it was.", "In our tests the cohesive energies of 22 transition metals missed by 0.4 eV per atom on average, and a compound carries its elements' errors in proportion.", "The formation energy leaves out zero-point energy, which matters with so much hydrogen.", "An organic compound can lie far above the hull and still keep, since its bonds change only over high barriers.", "The groups are judged by their atoms' distances, and leave out bonds to metals.", "A label such as H1 counts that element's sites, in the structure's order.", "The formation energy is relative to N₂ molecules, H₂ molecules, fcc Cu, graphite, O₂ molecules and orthorhombic S₈.", "Our list of phases has no other structure of this formula, so none was compared.", "r²SCAN binds monovalent Cu in oxides too weakly against divalent Cu and the metal, by about 0.1 eV for each Cu atom in our test against measurement. So it makes Cu₂O unstable against CuO and Cu, though the real one is stable.", "Without a U, the gap in r²SCAN+rVV10 of a compound with moments on an open d shell can be several times too narrow.", "r²SCAN+rVV10 can choose the wrong magnetic order, or give one to a crystal that really has none."], "caution": "Some of these results are doubtful; see the notes after them.", "structure": {"cell": {"a": 14.703, "b": 13.683, "c": 7.009, "beta": 112.01}, "sites": [["N", "8f", 0.0917, 0.1865, 0.2632], ["H", "8f", 0.0832, 0.1492, 0.7544], ["H", "8f", 0.093, 0.4085, 0.1238], ["H", "8f", 0.0908, 0.4578, 0.325], ["H", "8f", 0.1882, 0.3866, 0.7194], ["H", "8f", 0.2139, 0.2624, 0.2758], ["H", "8f", 0.2362, 0.051, 0.7727], ["Cu", "4e", 0, 0.2956, 0.25], ["C", "8f", 0.047, 0.08, 0.7538], ["C", "8f", 0.0494, 0.0982, 0.2562], ["C", "8f", 0.0981, 0.0093, 0.2597], ["C", "8f", 0.183, 0.1901, 0.2706], ["C", "8f", 0.1952, 0.0153, 0.2692], ["C", "8f", 0.2374, 0.1056, 0.2737], ["O", "8f", 0.0408, 0.3044, 0.6269], ["O", "8f", 0.0788, 0.4289, 0.8926], ["O", "8f", 0.1007, 0.3937, 0.2693], ["S", "4e", 0, 0.6361, 0.25]], "relaxed_in": "r²SCAN+rVV10", "before_relaxation": {"source": "a measured one from the Crystallography Open Database", "space_group": "C2/c", "cell": {"a": 14.832, "b": 13.791, "c": 6.991, "beta": 109.53}, "sites": [["N", "8f", 0.0911, 0.189, 0.2636], ["H", "8f", 0.0783, 0.1358, 0.7578], ["H", "8f", 0.091, 0.403, 0.136], ["H", "8f", 0.091, 0.4513, 0.302], ["H", "8f", 0.1994, 0.3873, 0.7146], ["H", "8f", 0.2113, 0.2533, 0.2765], ["H", "8f", 0.2301, 0.0381, 0.7789], ["Cu", "4e", 0, 0.2984, 0.25], ["C", "8f", 0.0464, 0.0758, 0.7551], ["C", "8f", 0.0492, 0.1006, 0.2571], ["C", "8f", 0.0975, 0.0131, 0.262], ["C", "8f", 0.1817, 0.1919, 0.2732], ["C", "8f", 0.194, 0.0193, 0.274], ["C", "8f", 0.2357, 0.108, 0.2786], ["O", "8f", 0.0373, 0.3019, 0.6193], ["O", "8f", 0.0776, 0.425, 0.8803], ["O", "8f", 0.0989, 0.3956, 0.261], ["S", "4e", 0, 0.639, 0.25]]}}, "values": {"formation_energy_eV_per_atom": -0.422, "energy_above_hull_meV_per_atom": 188, "cohesive_energy_eV_per_atom": 4.96, "band_gap_eV": 2.0, "gap_is_direct": true, "least_direct_gap_eV": 2.0, "density_g_per_cm3": 1.91, "volume_Å3_per_atom": 9.61, "magnetic_order": "ferromagnetic", "kind_of_order_is_decided_in_this_method": false, "net_moment_μB_per_formula_unit": 1.0, "covalent_groups_of_non_metals_per_formula_unit": {"C12H8N2": 1, "H2O": 2, "SO4": 1}, "dimensions_of_bonding": 1, "is_polar": false, "nearest_neighbours_Å": {"H–O": 0.99, "H–C": 1.08, "N–C": 1.33, "C–C": 1.36, "O–S": 1.47, "Cu–O": 1.97}, "neighbours": {"N": "2 C at 1.33 and 1.35 Å (119° apart) and 1 Cu at 1.99 Å", "H1, H4, H5 and H6": "1 C at 1.08 to 1.09 Å", "H2 and H3": "1 O at 0.99 to 1.00 Å, facing 1 O at 1.58 to 1.65 Å (O–H···O 172 to 178°)", "Cu": "4 O (2 at 1.97 and 2 at 2.48 Å) and 2 N at 1.99 Å [CuO₄N₂ octahedron, uneven bonds, angles 83 to 96°]", "C1, C5 and C6": "1 H at 1.08 to 1.09 Å and 2 C at 1.36 to 1.43 Å (C–C–C 119 to 121°)", "C2": "1 N at 1.35 Å and 2 C at 1.41 and 1.42 Å", "C3": "3 C (2 at 1.41 and 1 at 1.43 Å)", "C4": "1 H at 1.08 Å, 1 N at 1.33 Å and 1 C at 1.40 Å (N–C–C 122°)", "O1": "1 S at 1.47 Å and 1 Cu at 2.48 Å (S–O–Cu 132°)", "O2": "1 S at 1.50 Å", "O3": "2 H at 0.99 and 1.00 Å (104° apart) and 1 Cu at 1.97 Å", "S": "4 O (2 at 1.47 and 2 at 1.50 Å)"}, "lowest_mixture_of_other_formulas": [{"formula": "(NH4)4(CO3)(HCO3)2·H2O", "space_group": "Fmm2", "share_of_atoms": 0.544, "formation_energy_eV_per_atom": -0.915, "structure_is_from": "the Materials Project"}, {"formula": "C", "share_of_atoms": 0.309}, {"formula": "H2O", "space_group": "R-3", "share_of_atoms": 0.088, "formation_energy_eV_per_atom": -1.067, "structure_is_from": "the Materials Project"}, {"formula": "CuS", "space_group": "R-3m", "share_of_atoms": 0.059, "formation_energy_eV_per_atom": -0.291, "structure_is_from": "our own calculations"}], "energy_above_that_mixture_meV_per_atom": 188}, "measured": ["Measured at 106 K: a = 14.832 Å, b = 13.791 Å, c = 6.991 Å and β = 109.53° (Zeitschrift für Kristallographie - New Crystal Structures 224, 509, 2009; COD 8102479). The relaxed volume is 3.0% smaller. In the measured cell, the relaxed fractional coordinates put every atom but H within 0.10 Å of its measured place, and every H within 0.22 Å. A measured place of H is often rough, above all where it was found with X-rays, which hardly see H and put it too near the atom that it is bonded to."], "notes_on_the_results": {"notes": ["DFT reaches this structure both by itself and after a learned potential has taken the relaxation's first steps. No distortion of lower symmetry was looked for, except any that an order of spins or orbitals brings, so the crystal may be unstable against one.", "The lowest orders that were compared lie within 1 meV per magnetic atom of each other, so in this method the crystal would order only below about 10 K, if at all, unless other pairs of spins couple more strongly.", "Through its 2 N and 4 O, Cu shares corners with 2 S. Through its 4 O, S shares corners with 2 Cu. That count leaves out C.", "The strongest bonds, judged by their lengths, form chains, and the shortest contact between those is H–O at 1.65 Å. Between atoms other than H it is O–O at 2.64 Å.", "The CuS in the mixture lies 8 meV per atom below a measured form, which is in space group P6_3/mmc (COD 9009723).", "The magnetic order is undecided, since the lowest states are too close to rank with confidence.", "The band gap is direct, at the zone-boundary point k = (0, 0, 0.5). Both edges of the gap belong to the minority spin. The valence bands are as high at the zone-boundary point k = (0.5, 0.5, −0.5), to within 0.01 eV. Here k is in the reciprocal axes of the conventional cell."]}, "run_times": {"relaxation_and_ground_state": ["The learned potential PET-MAD, first guess at the structure, which DFT may not use (68 atoms): 36 s on 4 vCPUs (AMD EPYC).", "r²SCAN+rVV10 single point, 14 runs: from 9 s (68 atoms, 12 k-points, light settings) to 24 s (136 atoms, 9 k-points, spin-polarised, light settings) on 16 vCPUs (AMD EPYC), summing to 3.9 min.", "r²SCAN+rVV10 relaxation, 5 runs (68 atoms, spin-polarised): from 21 s (18 k-points, 2 steps) to 91 s (75 k-points, 2 steps) on 16 vCPUs (AMD EPYC), summing to 4.1 min.", "r²SCAN+rVV10 single point with band energies, 3 runs (68 atoms, 75 k-points, spin-polarised): from 48 s (bands at 15 k-points) to 83 s (bands at 64 k-points) on 16 vCPUs (AMD EPYC), summing to 3.2 min.", "Together these used 3.0 vCPU-hours."]}}